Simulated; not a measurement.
{"formula": "Pb2Fe(CN)6", "space_group": "P-3", "property": "relaxed structure and formation energy", "method": {"name": "r²SCAN+rVV10", "program": "dft", "known_error": "On layered crystals in our tests, it missed measured formation enthalpies by 0.08 eV per atom and volumes by 1.9% on average. Its competing phases and elements may have used one too. Put on one zero, their energies agreed within 0.13 meV per atom in nine of ten, but about one magnetic run in fifty ended in another state."}, "notes": ["A learned potential took the relaxation's first steps, and DFT finished it. No distortion of lower symmetry was looked for, except any that an order of spins or orbitals brings, so the crystal may be unstable against one.", "The values with spin–orbit coupling rest on a further run, with no atom moved. All the others leave it out. In our tests on four compounds of Pb, formation energies lay 0.12 eV per atom below measured enthalpies on average without the coupling, and 0.03 below with it.", "The hull is built from a list of measured and predicted phases of these elements, in the same method. Most of those were relaxed by a learned potential and then loosely by DFT, which in a few left the potential's cell as it was.", "In our tests the cohesive energies of 22 transition metals missed by 0.4 eV per atom on average, and a compound carries its elements' errors in proportion.", "Without spin–orbit coupling, which lowers free atoms of Tl, Pb, Bi and Po, the cohesive energy is too high.", "Our list of phases has no other structure of this formula, so none was compared.", "The gap in r²SCAN+rVV10 is typically 20 to 30% too narrow, by our tests.", "With spin–orbit coupling a gap in r²SCAN+rVV10 is usually too narrow, so it needn't be nearer the real one than the gap without."], "values": {"formation_energy_eV_per_atom": 0.167, "energy_above_hull_meV_per_atom": 207, "cohesive_energy_eV_per_atom": 5.58, "band_gap_eV": 3.72, "gap_is_direct": false, "least_direct_gap_eV": 3.74, "density_g_per_cm3": 4.5, "volume_Å3_per_atom": 15.43, "magnetic_order": "none", "formation_energy_with_spin_orbit_eV_per_atom": 0.21, "band_gap_with_spin_orbit_eV": 3.26, "least_direct_gap_with_spin_orbit_eV": 3.29, "dimensions_of_bonding": 2, "is_polar": false, "nearest_neighbours_Å": {"C–N": 1.17, "Fe–C": 1.87, "Pb–N": 2.43}, "neighbours": {"Pb": "6 N (3 at 2.43 and 3 at 2.85 Å)", "Fe": "6 C at 1.87 Å [FeC₆ octahedron]", "C": "1 N at 1.17 Å and 1 Fe at 1.87 Å (N–C–Fe 175°)", "N": "1 C at 1.17 Å and 2 Pb at 2.43 and 2.85 Å"}, "lowest_mixture_of_other_formulas": [{"formula": "C", "share_of_atoms": 0.4}, {"formula": "N2", "space_group": "P4_2/mnm", "share_of_atoms": 0.333, "formation_energy_eV_per_atom": -0.047, "structure_is_from": "the Materials Project"}, {"formula": "FeN", "space_group": "F-43m", "share_of_atoms": 0.133, "formation_energy_eV_per_atom": -0.187, "structure_is_from": "the Materials Project"}, {"formula": "Pb", "share_of_atoms": 0.133}], "energy_above_that_mixture_meV_per_atom": 207}, "structure": {"cell": {"a": 7.121, "c": 5.27}, "sites": [["Pb", "2d", "1/3", "2/3", 0.3899], ["Fe", "1a", 0, 0, 0], ["C", "6g", 0.06, 0.2423, 0.8037], ["N", "6g", 0.0912, 0.3983, 0.6937]], "relaxed_in": "r²SCAN+rVV10", "before_relaxation": {"source": "a calculated one from the Materials Project", "space_group": "P-3", "cell": {"a": 7.145, "c": 5.811}, "sites": [["Pb", "2d", "1/3", "2/3", 0.4366], ["Fe", "1a", 0, 0, 0], ["C", "6g", 0.0509, 0.2361, 0.8151], ["N", "6g", 0.0766, 0.3845, 0.7011]]}}, "notes_on_the_results": {"notes": ["Through its 6 N, Pb shares edges with 3 Pb. That count leaves out Fe and C.", "The strongest bonds, judged by their lengths, form layers, and the shortest contact between those is Pb–N at 2.85 Å. The longer bonds between the layers would make it count as three-dimensional if all were about 0.1 Å shorter, so calling it layered says little about how firmly the layers hold.", "The formation energy is relative to fcc Pb, ferromagnetic bcc Fe, graphite and N₂ molecules.", "No lower state came from starting with parallel or opposed spins.", "The band gap is indirect, from A to a point near k = (0.43, −0.39, 0.05). The least direct gap lies at a point near k = (0.47, −0.41, 0.05). Here k is in the reciprocal axes of the conventional cell."]}, "run_times": {"relaxation_and_ground_state": ["r²SCAN+rVV10 single point, 3 runs (15 atoms): from 6 s (36 k-points, light settings) to 15 s (4×4×4 k-mesh, spin-polarised) on 4 vCPUs (AMD EPYC), summing to 27 s.", "r²SCAN+rVV10 single point, 6 runs (spin-polarised, light settings): from 8 s (15 atoms, 150 k-points) to 25 s (30 atoms, 96 k-points) on 16 vCPUs (AMD EPYC), summing to 81 s.", "r²SCAN+rVV10 relaxation, 3 runs (15 atoms): from 7 s (48 k-points, 2 steps) to 10 s (4×4×4 k-mesh, 9 steps) on 16 vCPUs (AMD EPYC), summing to 25 s.", "r²SCAN+rVV10 single point with band energies, 3 runs (15 atoms, 48 k-points): from 7 s (bands at 69 k-points) to 10 s (bands at 106 k-points) on 16 vCPUs (AMD EPYC), summing to 26 s.", "r²SCAN+rVV10+SOC single point with band energies, 2 runs (15 atoms, 36 k-points): 8 s (bands at 11 k-points) and 9 s (with a search for the band edges over many further k-points) on 16 vCPUs (AMD EPYC).", "Together these used 42 vCPU-minutes."]}}